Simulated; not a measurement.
{"formula": "Li2PuCl8", "space_group": "C2/m", "property": "magnetic ground state among collinear orders", "method": {"name": "r²SCAN+rVV10", "program": "dft", "known_error": "On compounds of Ce, Yb and the actinides in our tests, it told rightly whether a magnet has a net moment or is an antiferromagnet in 29 of 41, and gave moments to 30 of 43 that have no magnetic order."}, "notes": ["The moments are spins alone, and a site's is that within a sphere whose radius is about 0.4 of its atom's shortest bond.", "The values with spin–orbit coupling rest on a further run, with no atom moved and the spins started along c. All the others leave it out. A small change in an actinide's spin doesn't show that the coupling matters little.", "A partly filled 5f shell has several states in r²SCAN, and a calculation can end in one that is up to 0.1 eV per atom above the lowest, with another gap and another ranking of the magnetic orders.", "The moments on plutonium are the spins alone, without the orbital moment, which opposes the spin and is usually as large or larger. The real moments on plutonium, and their order, may be quite different, or they may vanish.", "r²SCAN puts the filled 5f levels of plutonium too high and the empty ones too low, so the real gap may be much wider than r²SCAN's, as it was by 1.5 to 2 eV in our tests of three dioxides."], "caution": "Some of these results are doubtful; see the notes after them.", "structure": {"cell": {"a": 10.314, "b": 9.919, "c": 6.589, "beta": 113.51}, "sites": [["Li", "4i", 0.1915, 0, 0.6637], ["Pu", "2a", 0, 0, 0], ["Cl", "4i", 0.2417, 0, 0.349], ["Cl", "4i", 0.4548, 0, 0.8331], ["Cl", "8j", 0.0942, 0.1734, 0.7975]], "relaxed_in": "r²SCAN+rVV10", "starting_structure": "a calculated one from the Alexandria database"}, "values": {"magnetic_order": "ferromagnetic", "kind_of_order_is_decided_in_this_method": false, "net_moment_μB_per_formula_unit": 4.0, "magnetisation_T": 0.15, "site_moments_μB": {"Pu": 3.84}, "with_spin_orbit": {"sizes_of_spin_moments_μB": {"Pu": 3.66}, "net_spin_moment_μB_per_formula_unit": 3.84}, "without_it_on_the_same_k_points": {"sizes_of_spin_moments_μB": {"Pu": 3.84}, "net_spin_moment_μB_per_formula_unit": 4.0}, "list_of_orders": [{"order": "spins opposed in none of the Pu–Pu pairs at 6.59 Å and all at 7.15 Å", "energy_meV_per_magnetic_atom": -0.1}, {"order": "spins opposed in none of the Pu–Pu pairs at 6.59 Å and half at 7.15 Å", "energy_meV_per_magnetic_atom": 0.0}, {"order": "parallel spins", "energy_meV_per_magnetic_atom": 0}, {"order": "spins opposed in all of the Pu–Pu pairs at 6.59 Å and none at 7.15 Å", "energy_meV_per_magnetic_atom": 0.1}]}, "ground_state": {"method": "r²SCAN+rVV10", "program": "dft", "energy_above_hull_meV_per_atom": 84}, "notes_on_the_results": {"notes": ["By their coarse meshes of k-points, the list's energies can be several meV off.", "The lowest orders that were compared lie within 1 meV per magnetic atom of each other, so in this method the crystal would order only below about 10 K, if at all, unless other pairs of spins couple more strongly.", "The magnetic order is undecided, since the lowest states are too close to rank with confidence. One of them has opposed spins and no net moment, and the values are for another.", "No state is clearly lower than this one, of those found from ten collinear starts. The list's distances and energies, per Pu, are from rougher runs with fewer k-points, on the structure relaxed from parallel spins. With the full k-points, and relaxed only where that promised a gain, the best other state lies 0.1 meV per Pu lower. That is so slight that parallel spins are shown by convention. In the rougher runs, an opposed order at +0.3 meV per Pu has a gap in r²SCAN+rVV10 that is 0.11 eV wider than parallel spins'. The list leaves out further states, from +0.1 up."]}}